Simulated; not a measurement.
{"formula": "C15H10CsNO5", "space_group": "P2_1", "property": "effective masses", "method": {"name": "r²SCAN+rVV10 without spin–orbit coupling or phonons, as the bare bands' conductivity masses, averaged over each edge's carriers at 300 K", "program": "The DFT code and BoltzTraP2 26.3.1"}, "notes": ["The layers lie in the ab plane.", "By the lengths of its bonds it only just counts as layered, so the mass within its layers needn't be that of separate sheets.", "A carrier's mass is the harmonic mean over directions.", "The distance to the next band is the least at one k-point, among the states within 0.1 eV of the edge.", "A density-of-states mass gives the effective density of states at 300 K, and can lie under the conductivity mass where a band isn't parabolic.", "Values are capped at 50 mₑ. A heavier mass is only rough, and the interpolation's noise can make it far too light.", "Coordinates of k are in the reciprocal axes of the conventional cell.", "The remaining notes are on the crystal's structure and ground state.", "The gap in r²SCAN+rVV10 is typically 20 to 30% too narrow, by our tests."], "caution": "Some of these results are doubtful; see the notes after them.", "structure": {"cell": {"a": 9.258, "b": 6.525, "c": 11.191, "beta": 100.78}, "sites": [["Cs", "2a", 0.0858, -0.0013, 0.1208], ["C", "2a", 0.0773, 0.5075, 0.3169], ["C", "2a", 0.0812, 0.5043, 0.4429], ["C", "2a", 0.2063, 0.5053, 0.2721], ["C", "2a", 0.2156, 0.4917, 0.6554], ["C", "2a", 0.214, 0.5004, 0.5237], ["C", "2a", 0.2684, 0.3025, 0.8998], ["C", "2a", 0.3431, 0.6845, 0.928], ["C", "2a", 0.3439, 0.5039, 0.3521], ["C", "2a", 0.3469, 0.5023, 0.4795], ["C", "2a", 0.3604, 0.4815, 0.8651], ["C", "2a", 0.3873, 0.0023, 0.4829], ["C", "2a", 0.3895, 0.0048, 0.6086], ["C", "2a", 0.4828, 0.5018, 0.561], ["C", "2a", 0.4866, 0.5002, 0.6925], ["C", "2a", 0.4788, 0.506, 0.3105], ["O", "2a", 0.1027, 0.4786, 0.6965], ["O", "2a", 0.2085, 0.3273, 0.99], ["O", "2a", 0.2022, 0.7744, 0.8986], ["O", "2a", 0.2696, 0.141, 0.8382], ["O", "2a", 0.3974, 0, 0.2338], ["N", "2a", 0.3526, 0.4972, 0.7328], ["H", "2a", 0.0197, 0.0043, 0.5211], ["H", "2a", 0.0283, 0.0125, 0.7441], ["H", "2a", 0.2053, 0.5018, 0.1746], ["H", "2a", 0.2193, 0.9201, 0.8776], ["H", "2a", 0.2881, 0.0099, 0.6437], ["H", "2a", 0.2838, 0.0019, 0.4188], ["H", "2a", 0.3713, 0.6527, 0.026], ["H", "2a", 0.4261, 0.7908, 0.9058], ["H", "2a", 0.4743, 0.4364, 0.8997], ["H", "2a", 0.4782, 0.5114, 0.2136]], "relaxed_in": "r²SCAN+rVV10", "starting_structure": "a measured one from the Crystallography Open Database"}, "values": {"electron_mass_mₑ": 5.9, "electron_masses_by_direction_mₑ": {"along a": 3.2, "along b": 5.0, "normal to the ab plane": "over 50"}, "electron_mass_within_layers_mₑ": 3.9, "electron_density_of_states_mass_mₑ": 5.8, "effective_density_of_conduction_states_at_300_K_per_cm3": 3.5e+20, "conduction_bottom_at": "zone-boundary point k = (0, 0, 0.5)", "distance_to_the_next_conduction_band_eV": 0.22, "hole_mass_mₑ": 13, "hole_masses_by_direction_mₑ": {"along b": 5.9, "at 6° from c": 20, "at 6° from the normal to the bc plane": "over 50"}, "hole_mass_within_layers_mₑ": 11, "hole_density_of_states_mass_mₑ": 8.8, "effective_density_of_valence_states_at_300_K_per_cm3": 6.5e+20, "valence_top_at": "zone-boundary point k = (0, 0, 0.5)", "distance_to_the_next_valence_band_eV": 0.0}, "ground_state": {"method": "r²SCAN+rVV10", "program": "dft", "energy_above_hull_meV_per_atom": 180, "magnetic_order": "none"}, "notes_on_the_results": {"notes": ["Electrons, whose edge lies at the zone-boundary point k = (0, 0, 0.5): 3.24 mₑ along a, 5.03 along b and 830 normal to the ab plane, with a harmonic mean of 5.90. Within the layers the mass runs from 3.24 mₑ along a to 5.03 along b, with a harmonic mean of 3.94. Their density-of-states mass, with all bands and valleys, is 5.83 mₑ. At the edge's own wavevector, the next band lies 0.58 eV higher. Among the states within 0.1 eV of the edge, that vertical distance falls to about 0.22 eV.", "Holes, whose edge lies at the zone-boundary point k = (0, 0, 0.5): 5.92 mₑ along b, 19.6 at 6° from c and 200 at 6° from the normal to the bc plane, with a harmonic mean of 13.3. Within the layers the mass runs from 5.92 mₑ along b to 110 along a, with a harmonic mean of 11.2, or 10.6 with the heavier counted as 50. Their density-of-states mass, with all bands and valleys, is 8.79 mₑ. At the edge's own wavevector, the next band lies 0.08 eV lower. Among the states within 0.1 eV of the edge, that vertical distance falls to zero.", "HSE06 puts the valence top at zone-boundary point k = (0.5, 0, −0.5), so the holes' masses may differ from these."], "on_the_method": {"known_error": "We have no test on bands as narrow as its electrons' and holes', whose masses depend strongly on the functional, and whose real carriers often hop as small polarons."}}, "run_times": {"this_property": ["r²SCAN+rVV10 single point with band energies, 6 runs (64 atoms, 18 k-points): from 11 s (bands at 1 k-point) to 2.8 min (bands at 320 k-points) on 16 vCPUs (AMD EPYC), summing to 9.3 min.", "BoltzTraP2, band interpolation and Boltzmann transport (64 atoms, 9 bands, 319 irreducible k-points): 3 s on 4 vCPUs (Intel Xeon).", "Together these used 2.5 vCPU-hours."]}}